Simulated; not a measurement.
{"formula": "FePt8Al2", "space_group": "C2/m", "property": "relaxed structure and formation energy", "method": {"name": "r²SCAN", "program": "our DFT code", "known_error": "On magnetic metals in our tests, it missed measured formation enthalpies by 0.08 eV per atom and volumes by 2% on average. Its competing phases and elements may have used any of our builds. Put on one zero, their energies agreed within 0.13 meV per atom in nine of ten, but about one magnetic run in fifty ended in another state."}, "notes": ["A learned potential took the relaxation's first steps, and DFT finished it. No distortion of lower symmetry was looked for, except any that an order of spins or orbitals brings, so the crystal may be unstable against one.", "The values with spin–orbit coupling rest on a further run, with no atom moved and the spins started along c. All the others leave it out. In our tests on six compounds, our DFT code and VASP differed by 0.01 eV per atom on average in the coupling's effect on the formation energy.", "The hull is built from a list of measured and predicted phases of these elements, in the same method. Most of those were relaxed by a learned potential and then loosely by DFT, which in a few left the potential's cell as it was.", "In our tests the cohesive energies of 22 transition metals missed by 0.4 eV per atom on average, and a compound carries its elements' errors in proportion.", "The states at the Fermi level are averaged over about 0.1 eV.", "A label such as Pt1 counts that element's sites, in the structure's order.", "The formation energy is relative to ferromagnetic bcc Fe, fcc Pt and fcc Al.", "Our list of phases has no other structure of this formula, so none was compared.", "r²SCAN puts the magnetic metals Cr, Fe and Co too low in energy beside many of their compounds, so one that has been made can seem unstable, most of all where that element is among its competing phases. In our tests, the formation energies of CoSb, Co₂P, Zr₂Co, HfCo₂, FeGe, FeSi and Cr₃Si lay about 0.1 to 0.2 eV per atom above measured ones, but those of Pt's alloys with Cr or Fe (CrPt₃, FePt, FePt₃ and Fe₃Pt) lay about as far below.", "r²SCAN can give a metal moments that are too large, or that the real one lacks, and can choose the wrong order."], "structure": {"cell": {"a": 13.794, "b": 3.991, "c": 6.196, "beta": 107.7}, "sites": [["Fe", "2a", 0, 0, 0], ["Pt", "4i", 0.1005, 0, 0.4603], ["Pt", "4i", 0.1768, 0, 0.9315], ["Pt", "4i", 0.3505, 0, 0.7883], ["Pt", "4i", 0.4559, 0, 0.2697], ["Al", "4i", 0.2797, 0, 0.3486]], "relaxed_in": "r²SCAN", "before_relaxation": {"source": "a calculated one from the Alexandria database", "space_group": "C2/m", "cell": {"a": 13.902, "b": 4.014, "c": 6.26, "beta": 107.97}, "sites": [["Fe", "2a", 0, 0, 0], ["Pt", "4i", 0.1008, 0, 0.46], ["Pt", "4i", 0.1773, 0, 0.9305], ["Pt", "4i", 0.3518, 0, 0.7906], ["Pt", "4i", 0.4555, 0, 0.2696], ["Al", "4i", 0.2796, 0, 0.3487]]}}, "values": {"formation_energy_eV_per_atom": -0.542, "energy_above_hull_meV_per_atom": 80, "cohesive_energy_eV_per_atom": 5.75, "band_gap_eV": 0.0, "states_at_fermi_level_per_eV_per_atom": 0.67, "unenhanced_sommerfeld_coefficient_mJ_per_K2_per_mol_of_atoms": 1.59, "density_g_per_cm3": 17.07, "volume_Å3_per_atom": 14.77, "magnetic_order": "ferromagnetic", "kind_of_order_is_decided_in_this_method": true, "net_moment_μB_per_formula_unit": 4.05, "formation_energy_with_spin_orbit_eV_per_atom": -0.517, "band_gap_with_spin_orbit_eV": 0.0, "states_at_fermi_level_with_spin_orbit_per_eV_per_atom": 0.66, "dimensions_of_bonding": 3, "is_polar": false, "nearest_neighbours_Å": {"Pt–Al": 2.54, "Fe–Pt": 2.6}, "neighbours": {"Fe": "12 Pt at 2.60 to 2.88 Å [cuboctahedron]", "Pt1": "3 Al (2 at 2.63 and 1 at 2.76 Å), 8 Pt at 2.73 to 2.96 Å and 1 Fe at 2.77 Å [cuboctahedron]", "Pt2": "3 Al (1 at 2.54 and 2 at 2.83 Å), 1 Fe at 2.60 Å and 8 Pt at 2.74 to 2.80 Å [cuboctahedron]", "Pt3": "3 Al (1 at 2.60 and 2 at 2.65 Å), 7 Pt at 2.73 to 2.89 Å and 2 Fe at 2.88 Å [cuboctahedron]", "Pt4": "1 Al at 2.62 Å, 9 Pt at 2.74 to 2.89 Å and 2 Fe at 2.79 Å [cuboctahedron]", "Al": "10 Pt at 2.54 to 2.83 Å and 2 Al at 3.02 Å [cuboctahedron]"}, "shortest_distances_of_other_pairs_Å": {"Fe–Al": 3.81, "Fe–Fe": 3.99}, "lowest_mixture_of_other_formulas": [{"formula": "Pt3Al", "space_group": "P4/mbm", "share_of_atoms": 0.364, "formation_energy_eV_per_atom": -0.736, "structure_is_from": "the Materials Project"}, {"formula": "FePt3", "space_group": "Pm-3m", "share_of_atoms": 0.364, "formation_energy_eV_per_atom": -0.297, "structure_is_from": "the Materials Project"}, {"formula": "Pt2Al", "space_group": "Pmma", "share_of_atoms": 0.273, "formation_energy_eV_per_atom": -0.906, "structure_is_from": "the Materials Project"}], "energy_above_that_mixture_meV_per_atom": 80}, "run_times": {"relaxation_and_ground_state": ["The learned potential PET-OMat, first guess at the structure, which DFT may not use (11 atoms): 7 s on 4 vCPUs (AMD EPYC).", "Our DFT code, r²SCAN single point, 2 runs (11 atoms): 31 s (72 k-points, spin-polarised) and 42 s (336 k-points, light settings) on 4 vCPUs (Intel Xeon).", "Our DFT code, r²SCAN single point, 14 runs (spin-polarised): from 16 s (11 atoms, 288 k-points, light settings) to 3.6 min (44 atoms, 160 k-points) on 16 vCPUs (Intel Xeon), summing to 12 min.", "Our DFT code, r²SCAN relaxation, 4 runs (spin-polarised): from 28 s (11 atoms, 243 k-points, 5 steps) to 3.2 min (44 atoms, 160 k-points, 4 steps) on 16 vCPUs (Intel Xeon), summing to 7.4 min.", "Our DFT code, r²SCAN single point with band energies (11 atoms, 640 k-points, bands at 404 k-points, spin-polarised): 81 s on 16 vCPUs (Intel Xeon).", "Our DFT code, r²SCAN single point with density of states (11 atoms, 135 k-points, 1,080-point k-mesh for the density of states, spin-polarised): 12 s on 16 vCPUs (AMD EPYC).", "Our DFT code, r²SCAN+SOC single point with density of states (11 atoms, 135 k-points, 1,080-point k-mesh for the density of states): 1.8 min on 16 vCPUs (Intel Xeon).", "Together these used 6.2 vCPU-hours."]}}